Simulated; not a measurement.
{"material": "amorphous Si₈₄B₁₆ oxide", "nominal_atomic_percent": {"B": 5.48, "O": 65.75, "Si": 28.77}, "how_its_cells_were_made": "The learned potential PET-MAD-S 1.6 cooled 6 melts of about 101 atoms (starting temperature 4500 K) at 120 K/ps, with its pressure corrected to DFT's, to 45% of their starting temperature, and then to 300 K in a few ps. VASP, in r²SCAN+rVV10 without spin, then relaxed each glass's atoms and volume at 0 K. Springs kept the hot anions from pairing. So fast a quench leaves more disorder than a real glass has, and the composition may really crystallise or unmix.", "cell": "Number 6 of 6. One cell's values scatter about the glass's.", "atoms_in_the_cell": {"B": 6, "O": 67, "Si": 29}, "structure": {"method": "A learned potential's quench, last relaxed in r²SCAN+rVV10 by our DFT code.", "cubic_cell_side_angstrom": 11.635, "positions_angstrom": {"B": [[1.07, 3.54, 10.02], [2.85, 2.04, 3.81], [9.35, 8.45, 6.85], [2.31, 2.2, 8.29], [6.24, 10.64, 2.43], [11.22, 0.27, 1.42]], "O": [[6.35, 6.49, 8.7], [9.03, 8.29, 5.52], [6.62, 1.61, 0.4], [6.57, 3.43, 10.24], [7.53, 4.07, 1.13], [3.63, 9.46, 10.81], [0.23, 4.19, 1.73], [1.58, 2.44, 9.4], [11.05, 8.83, 3.87], [7.53, 10.37, 8.3], [5.95, 10.8, 6.31], [9.31, 0.23, 7.06], [10.48, 6.36, 4.53], [9.28, 4.26, 3.3], [9.47, 11.59, 9.64], [2.28, 5.21, 5.75], [4.13, 10.75, 4.43], [7.99, 3.87, 8.06], [2.38, 3.26, 4.06], [0.08, 4.18, 4.58], [8.72, 7.65, 7.78], [11.09, 11.15, 2.54], [4.52, 3.83, 5.71], [5.11, 3.62, 1.02], [10.71, 8.02, 1.04], [0.13, 3.28, 10.96], [5.06, 9.67, 8.63], [1.45, 4.82, 9.7], [1.08, 9.11, 11.24], [5.39, 11.42, 10.55], [8.27, 10.42, 0.05], [3.74, 1.91, 2.77], [4.11, 5.52, 7.67], [3.95, 1.46, 0.28], [5.37, 11.3, 1.61], [0.23, 1.5, 1.45], [5.37, 1.38, 5.29], [1.75, 6.05, 0.43], [2.32, 7.4, 9.73], [6.52, 11.11, 3.7], [2.7, 3.22, 7.47], [6.83, 9.5, 1.97], [2.41, 1.03, 4.61], [6.42, 8.32, 6.87], [4.4, 5.55, 10.42], [2.61, 0.89, 8.01], [9.54, 5.69, 1.16], [9.77, 2.99, 1.0], [9.5, 4.33, 5.91], [1.55, 10.31, 3.86], [6.17, 8.97, 10.99], [7.37, 5.83, 6.38], [10.7, 11.48, 0.24], [2.0, 9.97, 8.85], [10.96, 11.07, 5.17], [10.25, 9.26, 10.42], [8.91, 7.63, 2.93], [2.58, 3.68, 1.13], [2.35, 10.59, 6.33], [7.11, 3.3, 5.64], [0.22, 11.45, 7.62], [11.55, 6.89, 10.42], [1.9, 5.56, 3.08], [5.65, 2.73, 7.75], [8.13, 7.77, 0.46], [10.25, 9.41, 7.21], [7.54, 1.36, 8.77]], "Si": [[8.44, 0.08, 8.43], [6.48, 3.23, 0.25], [4.91, 5.84, 9.03], [9.68, 10.68, 10.94], [2.25, 9.0, 10.12], [9.86, 7.81, 4.22], [5.65, 2.75, 6.1], [1.67, 4.94, 1.59], [11.37, 2.92, 0.84], [6.94, 2.84, 8.77], [9.03, 4.25, 1.68], [1.8, 11.14, 7.75], [9.32, 7.26, 1.41], [8.01, 4.33, 6.49], [6.23, 9.8, 7.52], [3.37, 4.45, 6.68], [7.32, 9.16, 0.46], [10.61, 10.94, 6.74], [3.82, 2.7, 1.34], [5.34, 0.61, 0.3], [1.62, 4.61, 4.39], [11.57, 10.35, 3.85], [2.6, 11.07, 4.81], [11.3, 8.3, 11.19], [10.22, 4.77, 4.53], [7.23, 7.05, 7.43], [5.51, 11.44, 4.91], [5.07, 9.87, 10.24], [1.42, 6.24, 10.47]]}}, "density": {"method": "The volume that VASP's r²SCAN+rVV10 gave after the learned potential's quench.", "known_error": "It was 4% from the measured density (root mean square) in 45 oxide glasses and dense films.", "g_per_cm3": 2.06}, "thermal_conductivity": {"method": "Calculated by the harmonic theory of Allen and Feldman, in r²SCAN+rVV10 without spin, by our plane-wave PAW DFT code. That relaxed the cell's atoms again at its volume, to 0.003 eV/Å, and found its force constants by perturbation theory, at 500 eV and Γ. They were interpolated to 4×4×4 wavevectors, with the long-ranged forces of the Born charges. A mode's diffusivity sums its couplings to the others by the heat flux, and we gave that sum's delta function a Gaussian's standard deviation of 1.5 meV, which is four spacings of the lower half of the modes. The modes have Bose–Einstein statistics, and the structure is frozen at every temperature. Anharmonicity, the long free paths of sound waves, any electrons' heat and a film's interfaces are left out.", "known_error": "It usually reads low, and it failed its check on films. For about 55 bulk oxide glasses at room temperature, it gave a median 0.8 of the measured value, and 0.65 to 1.1 for eight in ten. About a quarter of those were measured as diffusivities, which we multiplied by our own heat capacities. For 19 oxide and nitride films the median was 0.8 too, but that range was 0.5 to 1.6, and it predicted the changes between one laboratory's films no better than assuming none. In–Zn and In–Ga–Zn oxides read 0.45 to 0.75, and no oxide of Hf or Zr could be checked. Other temperatures are nearly unchecked, and the cold values can be much lower still, as Si₃N₄'s was at 100 K.", "at_300_k_w_per_m_k": 0.846, "along_x_y_and_z_at_300_k_w_per_m_k": [0.807, 0.875, 0.856], "by_temperature_w_per_m_k": {"100 K": 0.431, "150 K": 0.588, "200 K": 0.701, "250 K": 0.783, "300 K": 0.846, "400 K": 0.933, "500 K": 0.989, "600 K": 1.03}}, "dielectric_response": {"method": "Perturbation theory in r²SCAN+rVV10 by our DFT code, on a shifted 2×2×2 mesh, with the ions' part from the harmonic modes at Γ. One soft mode can dominate that part in a cell.", "known_error": "These weren't themselves checked against measurements. In 356 oxide cells both constants were a median 2% above those of a method in VASP, whose static constant erred by about 25% against measured oxides. That one was 1.6 to 1.8 times too high for five of nine films with much La or Zr, and only 0.4 to 0.6 of the four highest measured constants, those of Nb₂O₅, SrTa₂O₆, LaLuO₃ and a bismuth borate.", "electronic_dielectric_constant": 2.08, "static_dielectric_constant": 3.63, "mean_born_charges_e": {"B": 2.29, "O": -1.58, "Si": 3.18}}, "run_times": ["r²SCAN+rVV10 relaxation, perturbation theory with a field and Allen–Feldman sums in our DFT code (102 atoms): 426 s on 16 vCPUs (AMD EPYC)."]}